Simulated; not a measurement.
{"formula": "BaLaAg4", "space_group": "Pmmm", "property": "plasma frequency and Fermi velocity", "method": {"name": "r²SCAN", "program": "The DFT code and BoltzTraP2 26.3.1", "known_error": "In our tests on 28 metals, its plasma frequencies missed the measured ones by 13% in the median and were mostly too high, most of all in the magnets Fe and FeSn, at 1.7 and 2.6 times the measured."}, "notes": ["BoltzTraP2 interpolated the bands from 230 irreducible k-points. The sums over the Fermi surface are at 300 K, without spin–orbit coupling. The plasma frequency is Drude's, unscreened. All electrons are taken to have one mean free path λ, which isn't calculated. Correlations that make electrons heavier are left out."], "structure": {"cell": {"a": 3.975, "b": 4.831, "c": 8.41}, "sites": [["Ba", "1a", 0, 0, 0], ["La", "1g", 0, 0.5, 0.5], ["Ag", "2s", 0.5, 0, 0.3391], ["Ag", "2t", 0.5, 0.5, 0.1744]], "relaxed_in": "r²SCAN", "starting_structure": "a calculated one from the Alexandria database"}, "values": {"plasma_frequency_eV": 3.97, "rms_fermi_velocity_1e5_m_per_s": 4.4, "resistivity_times_mean_free_path_1e-16_ohm_m2": 15.4, "lowest_plasma_frequency_eV": 3.15, "highest_plasma_frequency_eV": 4.44, "resistivity_times_mean_free_path_along_best_axis_1e-16_ohm_m2": 13.4, "resistivity_times_mean_free_path_along_worst_axis_1e-16_ohm_m2": 20.3}, "ground_state": {"method": "r²SCAN", "program": "dft", "energy_above_hull_meV_per_atom": 40, "magnetic_order": "none"}, "notes_on_the_results": {"notes": ["The plasma frequency is 4.44 eV along b, 4.21 along c and 3.15 along a, with a root mean square of 3.97. On their own k-mesh, these sums have 0.84 states per eV and atom at the Fermi level.", "The resistivity times λ is 13.4 × 10⁻¹⁶ Ω m² along b, 14.3 along c and 20.3 along a, with a harmonic mean of 15.4."]}, "run_times": {"this_property": ["r²SCAN single point with band energies (6 atoms, 280 k-points, bands at 92 k-points): 18 s on 4 vCPUs (AMD EPYC).", "r²SCAN single point with band energies, 2 runs (6 atoms, 280 k-points): 6 s (bands at 230 k-points) and 11 s (bands at 320 k-points) on 16 vCPUs (AMD EPYC).", "BoltzTraP2, band interpolation and Boltzmann transport, 2 runs (6 atoms, 5 bands): 8 s (92 irreducible k-points) and 9 s (230 irreducible k-points) on 4 vCPUs (AMD EPYC).", "Together these used 6.9 vCPU-minutes."]}}